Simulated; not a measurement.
{"formula": "KPuP2S7", "space_group": "P2_1/c", "property": "orbital make-up of the electronic states", "method": {"name": "r²SCAN, with Löwdin's projections of the states", "program": "our DFT code", "known_error": "In our tests on 61 crystals, our DFT code and VASP agreed within 0.05 eV on a centre and 1 point on a share nine times in ten, but another choice of orbitals often changes a share by 10 to 60% of itself, and typically moves a centre by 0.1 eV, or by 0.3 for an early metal's d and 0.7 for a metal's p."}, "notes": ["Our DFT code projects the states on free atoms' orbitals, made orthogonal by Löwdin's method, and our own script averages over energy, so counts and shares are approximate.", "A shell's centre is the mean energy of the middle 80% of its filled states, over all its element's atoms, and its marks are the means around their 10% and 90% points. Its count includes its share of the bonds, so a formally empty shell has one too.", "Energies are from the valence-band top, and states are counted down to −12 eV, or −17 for K 3p, Pu 6d, P 3p and S 3p. A shell may have gaps between its marks, so its centre is a mean and needn't be a level. Weight in a distant band can pull a mark far out, and the centre too.", "In reality the 5f states of Pu are much changed by spin–orbit coupling and by correlation, which are left out, so their figures are only a rough guide.", "The shares of the highest filled and the lowest empty state are means over any states that are degenerate with them. Those within 0.3 eV can differ, since a flatter band nearby can outweigh that state.", "The rest of the states lies in shells that aren't named, such as most elements' outer s, or in no orbital, as between the atoms. Most metals' empty p shells aren't projected on, so their neighbours' counts and shares take in part of that weight.", "The d shell of Pu is wide enough to take in part of the neighbours' states, so its weight in the filled states can be too high.", "The remaining notes are on the crystal's structure and ground state.", "A partly filled 5f shell has several states in r²SCAN, and a calculation can end in one that is up to 0.1 eV per atom above the lowest, with another gap and another ranking of the magnetic orders.", "r²SCAN puts the filled 5f levels of plutonium too high and the empty ones too low, so the real gap may be much wider than r²SCAN's.", "With spin–orbit coupling a gap in r²SCAN is usually too narrow, so it needn't be nearer the real one than the gap without.", "r²SCAN can choose the wrong magnetic order, or give one to a crystal that really has none."], "caution": "The crystal's structure or ground state is in some doubt; see the notes after the results.", "values": {"filled_shells": {"K 3p": {"electrons_per_atom": 6.0, "centre_eV": -13.88, "lower_mark_eV": -14.0, "upper_mark_eV": -13.6}, "Pu 6d": {"electrons_per_atom": 1.9, "centre_eV": null, "lower_mark_eV": null, "upper_mark_eV": -1.8}, "Pu 5f": {"electrons_per_atom": 5.3, "centre_eV": -0.66, "lower_mark_eV": -1.8, "upper_mark_eV": -0.1}, "P 3p": {"electrons_per_atom": 2.8, "centre_eV": null, "lower_mark_eV": null, "upper_mark_eV": -4.7}, "S 3p": {"electrons_per_atom": 4.5, "centre_eV": -3.09, "lower_mark_eV": -6.6, "upper_mark_eV": -1.4}}, "shares_within_0.3_eV_of_the_valence_band_top_percent": {"Pu 5f": 91, "S 3p": 7, "Pu 6d": 1, "the rest": 1}, "shares_within_0.3_eV_of_the_conduction_band_bottom_percent": {"Pu 5f": 88, "S 3p": 7, "Pu 6d": 2, "the rest": 2}, "shares_of_the_highest_filled_state_percent": {"Pu 5f": 88, "S 3p": 9, "Pu 6d": 1, "the rest": 1}, "shares_of_the_lowest_empty_state_percent": {"Pu 5f": 92, "S 3p": 4, "Pu 6d": 2, "the rest": 2}, "other_spins_edge_below_the_valence_band_top_eV": 1.05, "other_spins_edge_above_the_conduction_band_bottom_eV": 1.1, "top_and_bottom_have_opposite_spins": false}, "structure": {"cell": {"a": 9.789, "b": 12.351, "c": 9.064, "beta": 90.4}, "sites": [["K", "4e", 0.1003, 0.1938, 0.1317], ["Pu", "4e", 0.3591, 0.6408, 0.6099], ["P", "4e", 0.2269, 0.6014, 0.9784], ["P", "4e", 0.3117, 0.0385, 0.804], ["S", "4e", 0.132, 0.7084, 0.1105], ["S", "4e", 0.1344, 0.5554, 0.7901], ["S", "4e", 0.1642, 0.5222, 0.4337], ["S", "4e", 0.2483, 0.0537, 0.5802], ["S", "4e", 0.3497, 0.1957, 0.8526], ["S", "4e", 0.4114, 0.6664, 0.929], ["S", "4e", 0.4796, 0.5571, 0.3227]], "relaxed_in": "r²SCAN", "starting_structure": "a measured one from the Crystallography Open Database"}, "ground_state": {"method": "r²SCAN", "program": "our DFT code", "energy_above_hull_meV_per_atom": 0, "magnetic_order": "ferromagnetic", "kind_of_order_is_decided_in_this_method": false}, "notes_on_the_results": {"notes": ["Part of Pu 6d lies far down, among the s bands, which pull its lower mark down to −14.0 eV, and can pull its centre too, which comes out at −5.18 eV, so neither is given as a value.", "Part of P 3p lies far down, among the s bands, which pull its lower mark down to −13.8 eV, and can pull its centre too, which comes out at −8.32 eV, so neither is given as a value.", "The highest energy at which K 3p holds most of the states is −13.77 eV, and the next band begins 0.15 eV above that.", "The remaining notes are on the crystal's structure and ground state.", "The ground state's moments on plutonium are the spins alone, without the orbital moments that spin–orbit coupling brings. The real moments on plutonium, and their order, may be quite different, or they may vanish.", "The magnetic order is undecided, since the lowest states are too close to rank with confidence.", "The ground state's band edges weren't searched for again with spin–orbit coupling, so its gap with that may be too wide."]}, "run_times": {"this_property": ["Our DFT code, r²SCAN single point with density of states (44 atoms, 36 k-points, 180-point k-mesh for the density of states, spin-polarised): 7.8 min on 16 vCPUs (AMD EPYC)."]}}